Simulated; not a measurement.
{"material": "amorphous Si₃N₄", "defect": "Cu in place of Si", "method": "These results are calculated by density functional theory, in the hybrid HSE06 unless a key names another functional. The film is modelled by 6 periodic cells, with no surface, which were chosen from 32 for a low energy, a wide gap and few dangling bonds. First learned NEP potentials quenched them from the melt at about 20 K/ps and a chosen density, with springs against gas molecules, and the learned PET-MAD-S 1.6 annealed those. r²SCAN then aged each by keeping whichever of over 100 local disturbances lowered it, and r²SCAN+rVV10 relaxed it to zero stress. Plain r²SCAN then relaxed its atoms once more. Each site is a random Si atom of a cell. The film only relaxes about the defect, and isn't melted or annealed with it, so an impurity that was there during growth may be bonded otherwise. Our plane-wave PAW DFT code relaxed each charge at fixed volume and spin, first in r²SCAN (500 eV) from distorted starts and from the neighbouring charges' structures, and then in HSE06 (450 eV) from the best of those, at Γ. Spin–orbit coupling and zero-point motion are left out. Charged cells have Kumagai and Oba's correction, and vertical levels that of Gake et al., both in our own code, with the film's dielectric constants from perturbation theory in r²SCAN, at Γ in one to three of its cells. A carrier that is trapped away from the defect gets a point charge of its own, even in a neutral cell. Where such a neutral has one pair and no spin, the defect's point charge is shifted by the dipole of the ions' moves. With a distant carrier the correction is rough, and can be off by more than the error stated below.", "known_error": "In our tests, mostly on vacancies, H and main-group guests in oxides and nitrides, a site's thermodynamic level in HSE06 moved by 0.05 eV in VASP at the same structures (root mean square), by 0.2 in a cell four times as large, and by 0.2 with 60% more starts, which moved a mean of six sites by 0.1. Most hardly moved, and a few by 1 eV or more. Those starts moved HSE06's vertical levels by 0.4 eV, and formation energies in both HSE06 and r²SCAN by 0.2, apart from two sites in Si₃N₄. Where we compared them, HSE06's gaps of such cells lay from about 1.5 eV under measured ones (SiO₂ and AlN) to about 1 over (Nb₂O₅), so whether a level near an edge is in a real film's gap isn't settled.", "check_against_measurements": "We found no measured level of an identified defect in an amorphous nitride. In HSE06, eleven vertical levels in amorphous oxides were 0.9 eV from measured absorption, photoemission and detrapping energies (root mean square), which misses our bar of 0.6, though an absorption also has the attraction that these leave out. The error in a change was 1.2 eV, against 2.1 for predicting none. HSE06's thermodynamic levels in two silicate glasses failed against redox potentials in melts: under 80% of pairs were in order, and changes were worse than predicting none. A melt compensates each charge and these cells don't, and the errors follow the defect's charge, by about 1 eV for each unit.", "definitions": "A level is the Fermi level at which two relaxed charges are equal in energy, whatever barrier lies between them. A vertical level keeps the atoms of its first charge, and has no attraction between electron and hole. Each method's edges are its own highest filled and lowest empty levels of the same cell with nothing added. They can be tail states, and they and the film's own traps can lie on the miscoordinated atoms that a fast quench leaves. U is the level at which a charge gains an electron less that at which it loses one. It is given only at sites where every carrier is on or beside the defect, and the spin on the Cu changes in both steps with no bond between anions made or broken, so its mean needn't be the difference of the mean levels. A carrier counts as spread if under about half of it lies in a sphere of 15 atoms' volume. So small a cell can't hold a shallow, hydrogen-like state. A state with no unpaired electron is spin-restricted. Some vertical levels' final states were also tried with two unpaired electrons, of parallel or opposed spins, and the lowest that is on or beside the defect counts. Each method has its own state of each charge, which is the lowest that it found before any correction, except that one with a spread carrier has to be 0.7 eV lower to count, and one with a carrier trapped elsewhere 0.5 eV. Charges that weren't tried can be lower, as the film itself can trap further carriers. A bond is any contact within 0.45 Å of the covalent radii's sum that no third atom bridges at over 80°. But two cations, or two anions, that have two N or O neighbours in common count as bonded only if they share a filled orbital near the gap. Formation energies have the Fermi level at the method's own valence edge, and exchange atoms with fcc Cu and Si. They leave out what the glass itself gained, where undoing the defect shows a gain. If the Cu held all the change, its formal valence would be the charge plus 4. An atom's spin or share is that in its Voronoi cell. Where a state lists contacts between the film's cations, two that have an N or O neighbour in common appear only if they share a filled orbital near the gap. A real bond can be missing from that list.", "charges_tried": ["0", "−1", "−2", "−3"], "site": "2 of 6", "place_angstrom": [7.69, 1.59, 10.31], "bonds_of_the_Si_that_was_there_in_r2scan": "N at 1.69, N at 1.70, N at 1.71, N at 1.83 Å", "the_host_cells_atoms_by_number_of_bonds_in_r2scan": {"N": {"2": 1, "3": 60, "4": 3}, "Si": {"4": 46, "5": 2}}, "structure_before_relaxing_made_from_the_r2scan_host": {"lattice_angstrom": [[10.619, -0.158, -0.106], [-0.158, 10.69, -0.141], [-0.106, -0.141, 10.479]], "positions_angstrom": {"N1": [0.55, 4.46, 7.62], "N2": [4.6, 6.64, 1.6], "N3": [0.06, 0.04, 9.48], "N4": [8.17, 7.61, 5.54], "N5": [5.01, 1.41, 7.91], "N6": [9.99, 6.92, 7.73], "N7": [3.79, 0.19, 2.84], "N8": [1.54, 6.43, 2.78], "N9": [5.34, 2.45, 2.53], "N10": [9.63, 4.79, 9.61], "N11": [8.57, 9.39, 0.23], "N12": [2.85, 2.61, 3.83], "N13": [8.96, 4.4, 1.33], "N14": [6.06, 8.9, 1.23], "N15": [9.39, 5.34, 3.94], "N16": [0.97, 1.73, 7.36], "N17": [8.9, 1.53, 7.37], "N18": [7.3, 2.91, 9.3], "N19": [1.65, 4.62, 5.12], "N20": [2.07, 8.1, 8.61], "N21": [0.48, 9.07, 1.73], "N22": [0.34, 3.34, 2.8], "N23": [2.88, 5.61, 7.9], "N24": [4.03, 3.67, 6.18], "N25": [1.42, 6.94, 6.08], "N26": [4.28, 9.87, 5.14], "N27": [3.47, 9.45, 0.34], "N28": [5.15, 1.53, 4.97], "N29": [1.36, 10.52, 4.1], "N30": [-0.05, 8.21, 4.43], "N31": [8.09, 2.64, 3.16], "N32": [10.11, 2.69, 4.92], "N33": [9.4, 1.93, 0.3], "N34": [3.03, 3.09, 8.62], "N35": [6.72, 2.96, 6.47], "N36": [8.3, 8.12, 2.8], "N37": [1.63, 1.11, 1.49], "N38": [6.93, 7.29, 7.66], "N39": [3.98, 5.3, 3.74], "N40": [2.85, 8.22, 4.15], "N41": [4.43, 7.19, 9.51], "N42": [4.89, 9.41, 8.45], "N43": [5.58, 4.73, 8.1], "N44": [5.77, 7.71, 4.06], "N45": [2.2, 6.57, 0.4], "N46": [4.1, 1.62, 0.25], "N47": [9.72, 0.06, 5.54], "N48": [6.36, 5.55, 5.37], "N49": [7.35, 0.08, 9.34], "N50": [6.81, -0.2, 6.52], "N51": [6.74, 5.3, 2.7], "N52": [0.83, 9.57, 6.78], "N53": [9.88, 0.44, 2.74], "N54": [7.0, 0.95, 1.13], "N55": [2.98, 3.95, 1.55], "N56": [4.83, 7.48, 6.45], "N57": [7.17, 5.92, -0.07], "N58": [9.87, 6.99, 0.83], "N59": [8.34, 4.55, 7.32], "N60": [5.41, 4.22, 0.36], "N61": [8.78, 9.35, 7.65], "N62": [2.68, 0.18, 8.81], "N63": [6.59, 10.54, 3.47], "N64": [0.72, 2.88, 10.04], "Si65": [0.19, 9.79, 5.16], "Si66": [4.62, 8.1, 0.63], "Si67": [0.58, 10.62, 2.52], "Si68": [3.36, 0.32, 1.18], "Si69": [1.91, 2.86, 2.38], "Si70": [5.16, 2.37, 6.41], "Si71": [6.01, 0.01, 8.06], "Si72": [3.22, 4.07, 4.69], "Si73": [8.54, 7.73, 7.23], "Si74": [5.89, 0.03, 5.09], "Si75": [6.84, 1.52, 2.72], "Si76": [4.31, 8.19, 5.04], "Si77": [8.51, -0.06, 6.72], "Si78": [5.98, 5.63, 1.19], "Si79": [5.6, 5.83, 3.87], "Si80": [3.21, 9.35, 9.07], "Si81": [0.13, 4.29, 4.31], "Si82": [1.45, 7.29, 4.33], "Si83": [6.7, 8.83, 2.92], "Si84": [3.69, 1.57, 9.02], "Si85": [9.71, 1.98, 3.33], "Si86": [8.93, 9.93, 9.21], "Si87": [9.95, 3.58, 0.15], "Si88": [8.23, 4.39, 2.87], "Si89": [1.65, 5.39, 6.66], "Si90": [4.47, 3.08, 1.15], "Si91": [3.94, 4.32, 7.79], "Si92": [1.3, 3.11, 8.44], "Si93": [10.22, 1.64, 6.21], "Si94": [6.99, 10.07, 0.37], "Si95": [4.25, 1.71, 3.57], "Si96": [9.39, 8.5, 1.46], "Si97": [3.05, 5.73, 2.02], "Si98": [9.09, 7.19, 4.14], "Si99": [6.51, 7.19, 5.89], "Si100": [0.37, 1.46, 0.15], "Si101": [1.14, 0.17, 8.07], "Si102": [8.85, 5.76, 0.32], "Si103": [7.93, 2.86, 7.65], "Si104": [2.77, 6.66, 9.3], "Si105": [0.94, 7.31, 1.36], "Si106": [5.31, 7.75, 8.09], "Si107": [6.71, 4.64, 6.7], "Si108": [2.96, 9.94, 4.0], "Si109": [6.38, 4.36, 9.57], "Si110": [0.9, 7.96, 7.35], "Si111": [9.78, 5.19, 8.0], "Cu112": [7.69, 1.59, 10.31]}}, "gap_in_hse06_ev": 4.48, "gap_in_r2scan_ev": 3.59, "levels": [{"charges": "0/−1", "above_valence_edge_in_hse06_ev": 1.74, "below_conduction_edge_in_hse06_ev": 2.74, "above_valence_edge_in_r2scan_ev": 0.66, "notes_on_hse06": ["Here the spin changes on the atoms beside the Cu, and hardly on the Cu itself."]}, {"charges": "−1/−2", "above_valence_edge_in_hse06_ev": 1.49, "below_conduction_edge_in_hse06_ev": 2.99, "above_valence_edge_in_r2scan_ev": 1.15, "notes_on_hse06": ["Here the spin changes on the atoms beside the Cu, and hardly on the Cu itself."]}, {"charges": "−2/−3", "above_valence_edge_in_hse06_ev": 2.32, "below_conduction_edge_in_hse06_ev": 2.16, "above_valence_edge_in_r2scan_ev": 1.9}, {"charges": "0/−2", "above_valence_edge_in_hse06_ev": 1.61, "below_conduction_edge_in_hse06_ev": 2.86, "above_valence_edge_in_r2scan_ev": 0.91}], "vertical_levels": [{"from_charge": "0", "to_charge": "−1", "above_valence_edge_in_hse06_ev": 2.65, "below_conduction_edge_in_hse06_ev": 1.83}, {"from_charge": "−1", "to_charge": "−2", "above_valence_edge_in_hse06_ev": 2.27, "below_conduction_edge_in_hse06_ev": 2.2}, {"from_charge": "−2", "to_charge": "−1", "above_valence_edge_in_hse06_ev": 0.88, "below_conduction_edge_in_hse06_ev": 3.6}, {"from_charge": "−2", "to_charge": "−3", "above_valence_edge_in_hse06_ev": 4.08, "below_conduction_edge_in_hse06_ev": 0.4}, {"from_charge": "−3", "to_charge": "−2", "above_valence_edge_in_hse06_ev": 1.56, "below_conduction_edge_in_hse06_ev": 2.92}], "states_in_hse06": [{"charge": "0", "unpaired_electrons": 1, "carriers": "on or beside the defect", "lowest_of_the_charges_tried_at_fermi_levels": "below 1.61 eV", "formation_energy_in_r2scan_ev": 5.12, "bonds_of_the_added_Cu": "N at 1.80, N at 1.93, N at 2.12, N at 2.20 Å", "new_bonds_between_anions": ["N33–N53 at 1.49 Å"], "atoms_with_most_spin": [{"atom": "Cu112", "spin": 0.55}, {"atom": "N54", "spin": 0.18, "from_the_added_atom_angstrom": 1.8, "bonds": "Si at 1.64, Si at 1.64, Cu at 1.80 Å"}, {"atom": "N33", "spin": 0.1, "from_the_added_atom_angstrom": 2.1, "bonds": "N at 1.49, Si at 1.68, Cu at 2.12 Å"}], "other_minima": [{"uncorrected_energy_over_this_in_hse06_ev": 0.75, "unpaired_electrons": 1, "carriers": "some trapped elsewhere in the film"}, {"uncorrected_energy_over_this_in_hse06_ev": 0.81, "unpaired_electrons": 3, "carriers": "some trapped elsewhere in the film"}, {"uncorrected_energy_over_this_in_hse06_ev": 1.26, "unpaired_electrons": 3, "carriers": "some trapped elsewhere in the film"}, {"uncorrected_energy_over_this_in_hse06_ev": 1.37, "unpaired_electrons": 1}, {"uncorrected_energy_over_this_in_hse06_ev": 1.48, "unpaired_electrons": 3, "carriers": "some trapped elsewhere in the film"}], "unpaired_electrons_tried_in_either_method": [1, 3], "starts": {"HSE06": 7, "r²SCAN": 24}, "largest_force_ev_per_angstrom": 0.034, "relaxed_positions_of_atoms_that_moved_over_0.15_angstrom": {"N10": [9.68, 5.05, 9.57], "N18": [7.84, 3.09, 9.35], "N33": [9.7, 1.32, 1.1], "N42": [4.76, 9.41, 8.36], "N49": [7.23, -0.14, 9.35], "N53": [9.89, 0.63, 2.4], "N54": [7.07, 0.7, 1.32], "N58": [9.89, 6.95, 1.04], "N60": [5.56, 4.15, 0.37], "N64": [0.25, 2.78, 9.86], "Si85": [9.75, 2.13, 3.25], "Si87": [9.54, 3.65, -0.24], "Si109": [6.54, 4.36, 9.59], "Cu112": [7.77, 1.61, 10.57]}}, {"charge": "−1", "unpaired_electrons": 2, "carriers": "on or beside the defect", "formation_energy_in_r2scan_ev": 5.78, "correction_included_in_hse06_ev": 0.15, "bonds_of_the_added_Cu": "N at 1.81, N at 1.82, N at 2.06, N at 2.12 Å", "atoms_with_most_spin": [{"atom": "Cu112", "spin": 0.68}, {"atom": "N18", "spin": 0.65, "from_the_added_atom_angstrom": 1.8, "bonds": "Si at 1.74, Cu at 1.81, Si at 1.84 Å"}, {"atom": "N13", "spin": 0.15, "from_the_added_atom_angstrom": 3.3, "bonds": "Si at 1.70, Si at 1.71, Si at 1.79 Å"}, {"atom": "N54", "spin": 0.14, "from_the_added_atom_angstrom": 1.8, "bonds": "Si at 1.64, Si at 1.64, Cu at 1.82 Å"}], "other_minima": [{"uncorrected_energy_over_this_in_hse06_ev": 0.16, "unpaired_electrons": 0}], "unpaired_electrons_tried_in_either_method": [0, 2], "starts": {"HSE06": 2, "r²SCAN": 24}, "largest_force_ev_per_angstrom": 0.03, "relaxed_positions_of_atoms_that_moved_over_0.15_angstrom": {"N10": [9.67, 5.03, 9.63], "N18": [7.81, 3.23, 9.58], "N22": [0.3, 3.14, 3.03], "N32": [9.8, 3.0, 5.42], "N33": [9.53, 1.97, 0.73], "N35": [6.79, 3.05, 6.26], "N43": [5.64, 4.59, 8.18], "N49": [7.24, -0.13, 9.33], "N53": [9.86, 0.21, 2.64], "N54": [7.03, 0.72, 1.27], "N58": [9.89, 7.05, 1.01], "N59": [8.4, 4.64, 7.21], "N64": [0.42, 2.88, 9.82], "Si81": [0.0, 4.2, 4.43], "Si85": [9.56, 1.85, 2.46], "Si87": [9.58, 3.58, -0.12], "Si96": [9.46, 8.64, 1.53], "Si103": [8.44, 3.04, 6.52], "Si109": [6.53, 4.41, 9.65], "Cu112": [7.49, 1.63, 10.37]}}, {"charge": "−2", "unpaired_electrons": 1, "carriers": "on or beside the defect", "lowest_of_the_charges_tried_at_fermi_levels": "above 1.61 eV and below 2.32 eV", "formation_energy_in_r2scan_ev": 6.93, "correction_included_in_hse06_ev": 0.73, "bonds_of_the_added_Cu": "N at 1.78, N at 1.87, N at 1.96 Å", "atoms_with_most_spin": [{"atom": "Cu112", "spin": 0.57}, {"atom": "N18", "spin": 0.18, "from_the_added_atom_angstrom": 1.8, "bonds": "Si at 1.68, Cu at 1.78, Si at 1.79 Å"}, {"atom": "N54", "spin": 0.1, "from_the_added_atom_angstrom": 1.9, "bonds": "Si at 1.64, Si at 1.64, Cu at 1.87 Å"}], "other_minima": [{"uncorrected_energy_over_this_in_hse06_ev": 0.09, "unpaired_electrons": 1}, {"uncorrected_energy_over_this_in_hse06_ev": 0.36, "unpaired_electrons": 1}], "unpaired_electrons_tried_in_either_method": [1], "starts": {"HSE06": 4, "r²SCAN": 23}, "largest_force_ev_per_angstrom": 0.02, "relaxed_positions_of_atoms_that_moved_over_0.15_angstrom": {"N10": [9.64, 5.0, 9.64], "N18": [7.75, 3.22, 9.58], "N22": [0.3, 3.12, 3.08], "N32": [9.79, 2.99, 5.43], "N33": [9.57, 1.94, 0.75], "N35": [6.79, 3.05, 6.28], "N42": [4.77, 9.42, 8.34], "N43": [5.63, 4.61, 8.19], "N49": [7.22, -0.19, 9.3], "N53": [9.86, 0.19, 2.67], "N54": [6.94, 0.78, 1.18], "N58": [9.89, 7.07, 0.98], "N59": [8.41, 4.67, 7.17], "N64": [0.41, 2.88, 9.8], "Si81": [0.0, 4.19, 4.45], "Si85": [9.56, 1.84, 2.45], "Si87": [9.46, 3.52, -0.11], "Si96": [9.47, 8.64, 1.54], "Si103": [8.45, 3.04, 6.56], "Si109": [6.53, 4.37, 9.67], "Cu112": [7.23, 1.6, 10.11]}}, {"charge": "−3", "unpaired_electrons": 0, "carriers": "on or beside the defect", "lowest_of_the_charges_tried_at_fermi_levels": "above 2.32 eV", "formation_energy_in_r2scan_ev": 8.83, "correction_included_in_hse06_ev": 1.41, "bonds_of_the_added_Cu": "N at 1.91, N at 1.99, N at 2.18, N at 2.37 Å", "other_minima": [{"uncorrected_energy_over_this_in_hse06_ev": 0.34, "unpaired_electrons": 0}], "unpaired_electrons_tried_in_either_method": [0, 2], "starts": {"HSE06": 2, "r²SCAN": 21}, "largest_force_ev_per_angstrom": 0.024, "relaxed_positions_of_atoms_that_moved_over_0.15_angstrom": {"N10": [9.63, 4.97, 9.65], "N14": [6.17, 8.63, 1.24], "N18": [7.71, 3.13, 9.38], "N21": [0.65, 9.1, 1.69], "N22": [0.25, 3.21, 2.99], "N27": [3.82, 9.48, 0.28], "N31": [8.03, 2.5, 3.0], "N32": [9.84, 3.0, 5.36], "N33": [9.42, 1.88, 0.72], "N37": [1.48, 1.32, 1.53], "N42": [4.73, 9.36, 8.23], "N49": [7.17, -0.28, 9.31], "N53": [9.87, 0.15, 2.69], "N54": [6.33, 0.54, 1.19], "N58": [9.88, 7.11, 0.97], "N64": [0.34, 2.88, 9.84], "Si66": [4.71, 7.98, 0.59], "Si67": [0.72, 10.67, 2.43], "Si68": [4.49, 0.27, 1.19], "Si75": [6.72, 1.41, 2.66], "Si81": [-0.01, 4.17, 4.44], "Si85": [9.58, 1.81, 2.45], "Si87": [9.46, 3.5, -0.1], "Si94": [6.96, 9.9, 0.32], "Si96": [9.5, 8.72, 1.58], "Cu112": [7.1, 1.62, 10.37]}}]}